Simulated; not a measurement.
{"formula": "LaTiP2", "space_group": "R-3m", "property": "optical response and colour of a metal", "method": {"name": "r²SCAN", "program": "dft", "known_error": "In our tests on 21 metals, its reflectance near 633 nm missed the measured one by 4 percentage points in the median, but by 19 to 28 in copper, TiN and AuAl₂, and in an earlier test by 38 in VN."}, "notes": ["The spectrum is that of independent particles, without local fields or spin–orbit coupling. The free electrons' damping isn't calculated, but taken as 0.1 eV. The transitions between bands are smeared by 0.1 eV, and their lifetimes, which would smooth peaks and dips, are left out.", "A reflectance is a flat surface's at normal incidence, and the colour is that of its mirror reflection in daylight. They and ε are means over polarisations. The film is free-standing and has that mean ε, and the sunlight is AM1.5G. The sphere is far smaller than the wavelength, and a value for a range is a mean over photon energy.", "r²SCAN misplaces the f levels of La, so the transitions from or to them are unreliable.", "The lowest plasmon is taken as the first energy at which ε₁ rises through zero with an ε₂ under 2, or under 5 if that zero is sharp. The strongest peak of energy loss can lie far higher. Over 8 eV ε₁ often grazes zero, so the plasmon can be many eV wide, and another zero could have counted. Its energy hasn't been tested against measurement."], "structure": {"cell": {"a": 3.855, "c": 19.307}, "sites": [["La", "3a", 0, 0, 0], ["Ti", "3b", 0, 0, 0.5], ["P", "6c", 0, 0, 0.2344]], "relaxed_in": "r²SCAN", "starting_structure": "a calculated one from the Alexandria database"}, "values": {"unscreened_plasma_energy_of_free_electrons_eV": 3.91, "least_unscreened_plasma_energy_over_polarisations_eV": 3.82, "polarisation_of_plasmon_and_onset": "none, as they are those of the mean ε", "lowest_plasmon_eV": 16.07, "interband_onset_eV": null, "reflectance_percent": {"450 nm": 44, "550 nm": 42, "633 nm": 41, "650 nm": 41}, "permittivity_at_633_nm": {"ε1": 7.3, "ε2": 13}, "interband_ε2": {"0.5 eV": 22, "0.75 eV": 13, "1 eV": 13, "1.25 eV": 11, "1.5 eV": 11, "2 eV": 13, "3 eV": 12, "5 eV": 8.8}, "colour_CIELAB": {"L*": 71, "a*": 0, "b*": -2, "C*": 2}, "sunlight_absorbed_by_an_opaque_piece_percent": 55, "daylight_through_a_10_nm_film_percent": 32, "width_of_hyperbolic_range_eV": 0.0, "absorption_of_a_small_sphere_in_water_um2_per_um3": {"400 to 700 nm": 13, "700 to 1350 nm": 7.7}, "mean_interband_ε2_from_800_to_2500_nm": 13}, "ground_state": {"method": "r²SCAN", "program": "dft", "energy_above_hull_meV_per_atom": 149, "magnetic_order": "none"}, "notes_on_the_results": {"notes": ["The free electrons' plasma energy is 3.91 eV (3.8 across c and 4.1 along c). The mean ε₁ first rises through zero at 1.00 eV, but with an ε₂ of 14 that is too damped to count as a plasmon. The lowest zero that is sharp, or has little loss, is the plasmon at 16.07 eV.", "Up to 8 eV, the mean ε₂ of the transitions between bands has local peaks of 23 at 0.5 eV and 14 at 2.7 eV. It is already over 1 at 0.3 eV, the lowest energy that is looked at, so no onset is given. A clear window, in which it stays under 1 just above the plasmon, is looked for only where the plasmon lies under 5 eV.", "At 633 nm, depending on the polarisation, it reflects 42% across c and 38% along c, a contrast of 4 points.", "The absorption of a small sphere of it in water has no strong, clear peak between 0.5 and 5 eV, but rises to 51 μm² per μm³ by 5 eV. The sphere's plasmon needs ε₁ near −3.5 and a small ε₂.", "From 4.63 eV to 5.81 eV, ε₁ is negative for one polarisation and positive for another, and that is the widest of several such stretches. But to count as hyperbolic it has to be larger in size than ε₂ in both, and no such range is 0.05 eV wide. Within that stretch it comes nearest at 5.56 eV, where ε is −2.3 + 7.7i across c and 2.2 + 9.6i along c."]}, "run_times": {"this_property": ["r²SCAN single point with independent-particle optics (4 atoms, 864 k-points, 59 bands, k·p interpolation between the k-points): 41 s on 4 vCPUs (Intel Xeon)."]}}